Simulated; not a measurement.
{"formula": "MoFe3", "space_group": "Pm-3n", "property": "band gap", "method": {"name": "HSE06, without phonons or spin–orbit coupling", "program": "dft", "known_error": "In our tests HSE06 closed several narrow gaps, of up to 0.3 eV, and an optical one of 0.75 eV. A zero can also be false where the real crystal has a lower symmetry."}, "notes": ["The remaining notes are on the crystal's structure and ground state.", "r²SCAN puts the magnetic metals Cr, Fe and Co too low in energy beside many of their compounds, so one that has been made can seem unstable, most of all where that element is among its competing phases.", "r²SCAN can give a metal moments that are too large, or that the real one lacks, and can choose the wrong order."], "structure": {"cell": {"a": 4.661}, "sites": [["Mo", "2a", 0, 0, 0], ["Fe", "6c", 0.25, 0, 0.5]], "relaxed_in": "r²SCAN", "starting_structure": "a calculated one from the Alexandria database"}, "values": {"band_gap_eV": 0.0}, "ground_state": {"method": "r²SCAN", "program": "dft", "energy_above_hull_meV_per_atom": 157, "band_gap_eV": 0.0, "magnetic_order": "ferrimagnetic"}, "notes_on_the_results": {"notes": ["Neither spin has a gap at the Fermi level in HSE06."]}, "run_times": {"this_property": ["HSE06 single point with band energies (8 atoms, 128 k-points, bands at 3 k-points, spin-polarised): 27 s on 16 vCPUs (Intel Xeon).", "HSE06 single point (8 atoms, 128 k-points, spin-polarised): 29 s on 16 vCPUs (Intel Xeon).", "Together these used 15 vCPU-minutes."]}}